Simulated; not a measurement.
{"formula": "Sc2(SeO3)3", "space_group": "P6_3/m", "property": "point defect", "of": {"defect": "Al on Sc's site"}, "method": {"name": "HSE06 supercell at one k-point, with the atoms held where r²SCAN left them after a search in PBEsol, and corrected for its size", "program": "VASP 6.6.1, with our DFT code for the band gap and the permittivities, and pydefect 0.10.1 for the correction"}, "notes": ["Charges from +2 to −2 were calculated, in a supercell of 84 atoms whose images lie 11.2 Å apart. There, at one mean-value k-point, away from Γ, VASP relaxed 17 defect structures with PBEsol, and then, with r²SCAN, the best at each charge that the defect held. A relaxation stops, often at its first step in the second functional, once it is predicted to gain under 4 meV more in the first or 8 meV in the second, and that gain is counted. One that runs out of steps may have up to 50 meV left. The size correction (after Kumagai and Oba) uses a static permittivity of 7.5 to 9.1 by axis.", "An electron that might trap itself beside it wasn't sought.", "The remaining notes are on the crystal's structure and ground state.", "The gap in r²SCAN is typically 20 to 30% too narrow, by our tests."], "caution": "Some of these results are doubtful; see the notes after them.", "values": {"stable_charges": null, "transition_levels": null}, "structure": {"cell": {"a": 8.187, "c": 7.671}, "sites": [["Sc", "4f", "1/3", "2/3", 0.0449], ["Se", "6h", 0.3018, 0.0319, 0.25], ["O", "6h", 0.1275, 0.509, 0.25], ["O", "12i", 0.1678, 0.7489, 0.5783]], "relaxed_in": "r²SCAN", "starting_structure": "a measured one from the Crystallography Open Database"}, "ground_state": {"method": "r²SCAN", "program": "our DFT code", "energy_above_hull_meV_per_atom": 0, "magnetic_order": "none"}, "notes_on_the_results": {"notes": ["VASP then ran HSE06 on two of the defect's structures and on the perfect cell, with the atoms held. Those are the states that were stable in r²SCAN or might become so, and the hybrid hasn't tested any other charge. The valence-band top is the perfect cell's highest level, moved by r²SCAN's step from its k-point to the true top, and the gap of 5.7 eV is HSE06's by our DFT code.", "Its levels in HSE06 aren't settled, since the study in r²SCAN, with self-interaction taken out, traps a hole on it, and the hybrid binds it less than that study does, and by under 0.6 eV if at all, on a structure from that study.", "Counting from the valence-band top, the study from r²SCAN's energies, in the same gap, has (+1/0) at 0.90 eV. That study's energy at a charge of +1 isn't plain r²SCAN's, whose self-interaction tends to spread a carrier. The trapped hole's energy is taken from its orbital, as calculated in the same structure without that carrier. Not all of that study's levels are settled.", "These further numbers aren't settled. By HSE06's own states, at +1 and 0, (+1/0) lies 0.23 eV above the valence-band top."], "on_the_method": {"known_error": "This sort of defect wasn't checked systematically, but donors' levels deeper than 0.1 eV were 0.3 eV from measured ones on average, and anion vacancies' 0.5 eV."}}, "run_times": {"this_property": ["Our DFT code, r²SCAN single point (28 atoms, 3×3×3 k-mesh): 9 s on 4 vCPUs (Intel Xeon 6975P-C).", "Our DFT code, HSE06 single point with band energies (28 atoms, 3×3×3 k-mesh, bands at 1 k-point): 2.0 min on 16 vCPUs (Intel Xeon).", "Our DFT code, r²SCAN single point with band energies (28 atoms, 4×4×4 k-mesh, bands at 4 k-points): 30 s on 4 vCPUs (Intel Xeon).", "Our DFT code, r²SCAN DFPT Γ-point phonons, permittivity and Born charges with their ground state (28 atoms, 3×3×3 k-mesh, further k-points of its own for the field's response): 78 s on 16 vCPUs (AMD EPYC).", "pydefect, finite-size charge corrections, 21 runs: 1 to 5 s each on 4 vCPUs (AMD EPYC), summing to 50 s.", "Its runs, timed or not, include those on the perfect crystal, and the semilocal search for the defect's structures."]}}